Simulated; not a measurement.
{"formula": "Y6Co2Ag", "space_group": "Immm", "property": "electric field gradients and quadrupole couplings", "method": {"name": "r²SCAN", "program": "dft", "known_error": "In our tests on 74 crystals, none a known magnet or with a U, 83 quadrupole couplings lay typically 10% from the measured ones, but small ones can be far off, and in four salts with nearly degenerate d orbitals Fe's Mössbauer splittings were mostly 1.6 to 3 times too large."}, "notes": ["The gradients are for atoms at rest. Vzz is the tensor's principal value of largest size. A coupling is the size of eQVzz/h, for the isotope's tabulated quadrupole moment Q (Stone, IAEA, INDC(NDS)-0833, 2021). A site's number counts its element's sites in the structure's order.", "The gradients are those of the magnetic state, whose order, uneven filling of the orbitals or slight distortion can give a site a gradient or an asymmetry that the structure's symmetry forbids. Where it makes a site's atoms differ, the largest is given. An NQR line leaves out the hyperfine field of that order, which would split it.", "The remaining notes are on the crystal's structure and ground state.", "r²SCAN puts the magnetic metals Cr, Fe and Co too low in energy beside many of their compounds, so one that has been made can seem unstable, most of all where that element is among its competing phases.", "r²SCAN can give a metal moments that are too large, or that the real one lacks, and can choose the wrong order."], "caution": "Some of these results are doubtful; see the notes after them.", "structure": {"cell": {"a": 9.334, "b": 9.658, "c": 9.997}, "sites": [["Y", "8l", 0, 0.3068, 0.2409], ["Y", "8m", 0.184, 0, 0.1717], ["Y", "8n", 0.2806, 0.321, 0], ["Co", "4g", 0, 0.1668, 0], ["Co", "4i", 0, 0, 0.391], ["Ag", "2b", 0, 0.5, 0.5], ["Ag", "2d", 0.5, 0, 0.5]], "relaxed_in": "r²SCAN", "starting_structure": "a calculated one from the Alexandria database"}, "values": {"sites": {"Y1": {"Vzz_1e21_V_per_m2": 4.54, "asymmetry": 0.63}, "Y2": {"Vzz_1e21_V_per_m2": -1.84, "asymmetry": 0.65}, "Y3": {"Vzz_1e21_V_per_m2": -6.68, "asymmetry": 0.04}, "Co1": {"Vzz_1e21_V_per_m2": -2.14, "asymmetry": 0.52, "Vzz_axis": "along a", "isotope": "59Co", "quadrupole_coupling_size_MHz": 21.7, "highest_NQR_line_MHz": 4.53}, "Co2": {"Vzz_1e21_V_per_m2": -4.47, "asymmetry": 1.0, "isotope": "59Co", "quadrupole_coupling_size_MHz": 45.4, "highest_NQR_line_MHz": 8.7}, "Ag1": {"Vzz_1e21_V_per_m2": 3.6, "asymmetry": 0.49}, "Ag2": {"Vzz_1e21_V_per_m2": -3.4, "asymmetry": 0.46}}}, "ground_state": {"method": "r²SCAN", "program": "dft", "energy_above_hull_meV_per_atom": 23, "magnetic_order": "antiferromagnetic"}, "notes_on_the_results": {"notes": ["By Löwdin's projections, Co1's d orbitals hold 7.94 electrons, and dxy + dx²−y² − (dxz + dyz)/2 − dz² is −0.02, with z along the axis of Vzz; Co2's d orbitals hold 7.95 electrons, and dxy + dx²−y² − (dxz + dyz)/2 − dz² is −0.04, with z along the axis of Vzz. These counts move charge from anions to cations, so they compare only between sites with like neighbours, and to about 0.03 electron. A positive imbalance makes Vzz more positive, but uneven p orbitals, which aren't counted, often outweigh it.", "At Y1, Y2, Y3, Ag1 and Ag2, a coarser mesh of k-points may change the gradient by up to a quarter, or by 0.04 × 10²¹ V/m² where it is small.", "Where the asymmetry is near 1, Vzz's sign and axis say little."]}, "run_times": {"this_property": ["r²SCAN single point with electric field gradients, 2 runs (36 atoms, spin-polarised): 2.6 min (54 k-points) and 8.3 min (108 k-points) on 16 vCPUs (AMD EPYC).", "r²SCAN single point (36 atoms, 108 k-points, spin-polarised): 7.8 min on 16 vCPUs (AMD EPYC).", "Together these used 5.0 vCPU-hours."]}}